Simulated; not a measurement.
{"formula": "Ag5IO6", "space_group": "R-3c", "property": "relaxed structure and ground state", "method": {"name": "PBE", "program": "dft", "in_general": "The crystal is relaxed with density functional theory in a plane-wave PAW code, using PBE, a GGA functional, with spin. DFT starts from a learned potential's guess (PET-MAD or PET-OMat) where that lies near the starting structure, and from the starting structure too where the guess goes far. A few collinear magnetic orders are tried wherever a moment survives, and the relaxation keeps the starting symmetry unless such an order lowers it. All this is at 0 K, for perfectly ordered crystals, without zero-point energy, spin–orbit coupling, a Hubbard U or long-range dispersion forces."}, "values": {"volume_Å3_per_atom": 14.27, "density_g_per_cm3": 7.39, "formation_energy_eV_per_atom": -0.136, "band_gap_eV": 0.11, "least_direct_gap_eV": 0.13, "magnetic_order": "none"}, "structure": {"cell": {"a": 6.004, "c": 32.904}, "sites": [["Ag", "12c", 0, 0, 0.1482], ["Ag", "18e", 0.2951, 0, 0.25], ["I", "6b", 0, 0, 0], ["O", "36f", 0.0594, 0.2911, 0.4665]], "relaxed_in": "PBE", "starting_structure": "a measured one from the Crystallography Open Database", "before_relaxation": {"space_group": "R-3c", "cell": {"a": 5.937, "c": 32.147}, "sites": [["Ag", "12c", 0, 0, 0.1555], ["Ag", "18e", 0.3046, 0, 0.25], ["I", "6b", 0, 0, 0], ["O", "36f", 0.033, 0.2779, 0.4659]]}}, "measured": ["Measured at an unlisted temperature: a = 5.937 Å and c = 32.147 Å (Kovalevskiy and Jansen, Zeitschrift für anorganische und allgemeine Chemie, 2006; COD 1509923). The relaxed volume is 4.7% larger. In the measured cell, the relaxed fractional coordinates put every atom within 0.24 Å of its measured place."], "notes_on_the_results": {"notes": ["Relaxed Ag₅IO₆: space group R-3c, 24 atoms in the primitive cell, 14.27 Å³ per atom, 7.39 g/cm³", "Neighbours: Ag1 has 6 O (3 at 2.54 and 3 at 2.65 Å) and 3 Ag at 3.01 Å. Ag2 has 6 O (2 at 2.20, 2 at 2.84 and 2 at 2.86 Å, the nearest two 162° apart) and 4 Ag (2 at 3.01 and 2 at 3.07 Å). I has 6 O at 1.94 Å [IO₆ octahedron]. O has 1 I at 1.94 Å and 5 Ag (1 at 2.20 and 4 at 2.54 to 2.86 Å).", "DFT ends in this structure both from the starting structure and from a learned potential's guess.", "Formation energy: −0.136 eV per atom, from fcc Ag (space group Fm-3m), solid I₂ (space group Cmce) and O₂ molecules.", "Magnetism: no moments. No lower state came from starting with parallel or opposed spins.", "Band gap (PBE): 0.11 eV, indirect, from a point near k = (0, 0.39, 0.25) to Γ. The least direct gap is 0.13 eV, at Γ. Here k is in the reciprocal axes of the conventional cell."]}, "run_times": {"this_calculation": ["PBE single point, 8 runs (24 atoms): from 9 s (32 k-points, spin-polarised, light settings) to 43 s (32 k-points, spin-polarised) on 4 vCPUs, summing to 3.3 min.", "PBE relaxation (24 atoms, 196 k-points, 7 steps): 13 s on 16 vCPUs (AMD EPYC).", "PBE relaxation (24 atoms, 49 k-points, 6 steps): 13 s on 4 vCPUs (AMD EPYC).", "PBE single point with band energies (24 atoms, 75 k-points, bands at 48 k-points): 6 s on 16 vCPUs (AMD EPYC).", "PBE single point with band energies (24 atoms, 75 k-points, bands at 22 k-points): 14 s on 4 vCPUs (AMD EPYC).", "Together these used 20 vCPU-minutes."]}}